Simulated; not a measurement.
{"formula": "Sm2BiHO", "space_group": "I-4m2", "property": "band gap", "method": {"name": "HSE06, without phonons or spin–orbit coupling", "program": "our DFT code", "known_error": "In our tests HSE06 closed several narrow gaps, of up to 0.3 eV, and an optical one of 0.75 eV. A zero can also be false where the real crystal has a lower symmetry."}, "notes": ["The calculation keeps the crystal's symmetry, so it could miss a gap that needs orbitals or charges to order, or atoms to pair.", "The remaining notes are on the crystal's structure and ground state.", "Sm is calculated as trivalent, with its 4f electrons held in the core, so their moment and levels are left out. Its PAW file is pslibrary's, regenerated with an added f projector that was set by agreement with VASP.", "The ground state's values with spin–orbit coupling are our DFT code's without it, plus the changes that VASP finds in r²SCAN, since our DFT code can't add it with our PAW files that hold 4f electrons in the core."], "caution": "Some of these results are doubtful; see the notes after them.", "values": {"band_gap_eV": 0.0}, "structure": {"cell": {"a": 3.981, "c": 12.457}, "sites": [["Sm", "4e", 0, 0, 0.3473], ["Bi", "2a", 0, 0, 0], ["O", "2c", 0, 0.5, 0.25], ["H", "2d", 0, 0.5, 0.75]], "relaxed_in": "r²SCAN", "starting_structure": "a calculated one from the Alexandria database"}, "ground_state": {"method": "r²SCAN", "program": "our DFT code", "energy_above_hull_meV_per_atom": 9, "band_gap_eV": 0.0, "band_gap_with_spin_orbit_eV": 0.0, "magnetic_order_without_4f_moments": "none"}, "notes_on_the_results": {"notes": ["The valence and conduction bands overlap, by at least 0.18 eV.", "With spin–orbit coupling a gap may open where bands touch or cross.", "The remaining notes are on the crystal's structure and ground state.", "The ground state's bands, in r²SCAN, touch or overlap only slightly, and that functional can close a real gap."]}, "run_times": {"this_property": ["Our DFT code, HSE06 single point with band energies (5 atoms, 147 k-points, bands at 5 k-points): 53 s on 16 vCPUs (Intel Xeon)."]}}